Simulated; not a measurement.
{"formula": "RbRhIrSb2", "space_group": "I-4m2", "property": "plasma frequency and Fermi velocity", "method": {"name": "r²SCAN+rVV10", "program": "The DFT code and BoltzTraP2 26.3.1", "known_error": "In our tests on 28 metals, its plasma frequencies missed the measured ones by 13% in the median and were mostly too high, most of all in the magnets Fe and FeSn, at 1.7 and 2.6 times the measured."}, "notes": ["BoltzTraP2 interpolated the bands from 161 irreducible k-points. The sums over the Fermi surface are at 300 K, without spin–orbit coupling. The plasma frequency is Drude's, unscreened. All electrons are taken to have one mean free path λ, which isn't calculated. Correlations that make electrons heavier are left out."], "values": {"plasma_frequency_eV": 3.16, "rms_fermi_velocity_1e5_m_per_s": 5.8, "resistivity_times_mean_free_path_1e-16_ohm_m2": 29.4, "lowest_plasma_frequency_eV": 1.85, "highest_plasma_frequency_eV": 3.64, "resistivity_times_mean_free_path_along_best_axis_1e-16_ohm_m2": 22.0, "resistivity_times_mean_free_path_along_worst_axis_1e-16_ohm_m2": 90.1}, "structure": {"cell": {"a": 4.163, "c": 14.911}, "sites": [["Rb", "2a", 0, 0, 0], ["Rh", "2c", 0, 0.5, 0.25], ["Ir", "2d", 0, 0.5, 0.75], ["Sb", "4e", 0, 0, 0.3527]], "relaxed_in": "r²SCAN+rVV10", "starting_structure": "a calculated one from the Open Quantum Materials Database"}, "ground_state": {"method": "r²SCAN+rVV10", "program": "dft", "energy_above_hull_meV_per_atom": 5, "magnetic_order": "none"}, "notes_on_the_results": {"notes": ["The plasma frequency is 3.64 eV in the ab plane and 1.85 along c, with a root mean square of 3.16. On their own k-mesh, these sums have 0.29 states per eV and atom at the Fermi level.", "The resistivity times λ is 22.0 × 10⁻¹⁶ Ω m² in the ab plane and 90.1 along c, with a harmonic mean of 29.4."]}, "run_times": {"this_property": ["r²SCAN+rVV10 single point with band energies, 2 runs (5 atoms, 400 k-points): 25 s (bands at 65 k-points) and 38 s (bands at 161 k-points) on 4 vCPUs (Intel Xeon).", "r²SCAN+rVV10 single point with band energies (5 atoms, 400 k-points, bands at 320 k-points): 17 s on 16 vCPUs (Intel Xeon).", "BoltzTraP2, band interpolation and Boltzmann transport, 2 runs (5 atoms, 4 bands): 4 s (65 irreducible k-points) and 4 s (161 irreducible k-points) on 4 vCPUs (Intel Xeon).", "Together these used 9.3 vCPU-minutes."]}}